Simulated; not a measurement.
{"formula": "OsP2", "space_group": "Pnnm", "property": "large polarons", "method": {"name": "r²SCAN, by Fröhlich's model and Feynman's solution of it, from the band masses, the Born charges and the vibrations at Γ", "program": "dft", "known_error": "In our tests on six simple semiconductors and halides, the electrons' coupling lay within 20% of the value that follows from measurements in five (listed by Devreese, arXiv:cond-mat/0004497) and was half of it in CuCl (whose measured phonon we took from memory), and holes, edges of d or f bands and compounds of Pb, Bi or Po weren't tested."}, "notes": ["Spin–orbit coupling is left out. Where an edge is made of the levels of Os, other than s levels, it can change that carrier's mass severalfold, and the other values change with the mass.", "Masses are in electron masses, at the polar phonons' energy from each band edge, and α is the Fröhlich coupling. The model leaves out short-range forces, which can trap a carrier whatever its α.", "Here k is in the reciprocal vectors of the cell that is given."], "caution": "Some of these results are doubtful; see the notes after them.", "values": {"electron_frohlich_coupling": 0.381, "electron_polaron_binding_meV": 18, "electron_polaron_mass_m_e": 0.79, "hole_frohlich_coupling": 0.424, "hole_polaron_binding_meV": 20, "hole_polaron_mass_m_e": 0.96, "mean_longitudinal_polar_phonon_meV": 47}, "structure": {"cell": {"a": 5.101, "b": 5.909, "c": 2.943}, "sites": [["Os", "2a", 0, 0, 0], ["P", "4g", 0.1633, 0.3729, 0]], "relaxed_in": "r²SCAN", "starting_structure": "a measured one from the Crystallography Open Database"}, "ground_state": {"method": "r²SCAN", "program": "dft", "energy_above_hull_meV_per_atom": 0, "magnetic_order": "none"}, "notes_on_the_results": {"notes": ["ε∞ is 16.19 and ε₀ is 27.5, and 1/ε∞ − 1/ε₀, as a mean over directions, is 0.0255. The longitudinal polar modes that screen most lie between 39 and 52 meV.", "Electrons, at a point near k = (0, 0, 0.15): the conductivity mass is 0.74, and α uses ⟨√m⟩² = 0.76. Summed over the polar modes, α is 0.38, and with a mean phonon of 47 meV the length √(ħ/2mω) is 10.4 Å. The polaron is bound by 17.9 meV, and its mass is 0.79.", "Holes, at a point near k = (0, 0.37, 0.19): the conductivity mass is 0.90, and α uses ⟨√m⟩² = 0.92. Summed over the polar modes, α is 0.42, and with a mean phonon of 47 meV the length √(ħ/2mω) is 9.4 Å. The polaron is bound by 20.0 meV, and its mass is 0.96. Another valley at a point near k = (0.5, 0.5, 0.15), 0.06 eV further from the gap, is left out.", "With so narrow a calculated gap, ε∞ and a light band's mass can be far off, and the polarons' values with them.", "The remaining notes are on the crystal's structure and ground state.", "At its size, the gap in r²SCAN is typically 20 to 40% too narrow, by our tests, and can be under half the real one."]}, "run_times": {"this_property": ["r²SCAN DFPT Γ-point phonons, permittivity and Born charges with their ground state (6 atoms, 270 k-points, further k-points of its own for the field's response): 26 s on 16 vCPUs (AMD EPYC).", "r²SCAN single point with band energies, 2 runs (6 atoms, 270 k-points): 9 s (bands at 106 k-points) and 11 s (bands at 204 k-points) on 4 vCPUs (AMD EPYC).", "r²SCAN single point with band energies, 5 runs (6 atoms, 270 k-points): from 5 s (bands at 10 k-points) to 7 s (bands at 1 k-point) on 4 vCPUs (Intel Xeon), summing to 29 s.", "Together these used 10 vCPU-minutes."]}}